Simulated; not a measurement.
{"formula": "NiPtAl2", "space_group": "P4/mmm", "property": "orbital make-up of the electronic states", "method": {"name": "r²SCAN, with Löwdin's projections of the states", "program": "our DFT code", "known_error": "In our tests on 61 crystals, our DFT code and VASP agreed within 0.05 eV on a centre and 1 point on a share nine times in ten, but another choice of orbitals often changes a share by 10 to 60% of itself, and typically moves a centre by 0.1 eV, or by 0.3 for an early metal's d and 0.7 for a metal's p."}, "notes": ["Our DFT code projects the states on free atoms' orbitals, made orthogonal by Löwdin's method, and our own script averages over energy, so counts and shares are approximate.", "A shell's centre is the mean energy of the middle 80% of its filled states, over all its element's atoms, and its marks are the means around their 10% and 90% points. Its count includes its share of the bonds, so a formally empty shell has one too.", "Energies are from the Fermi level, and states are counted down to −12 eV, or −17 for Al 3p. A shell may have gaps between its marks, so its centre is a mean and needn't be a level. Weight in a distant band can pull a mark far out, and the centre too.", "Densities of states are of both spins, and are converged to about 5%, except beside narrow peaks and in dips. Those at the Fermi level are averaged over about 0.1 eV, so beside a steep edge they take in its tail.", "The rest of the states lies in shells that aren't named, such as most elements' outer s, or in no orbital, as between the atoms. Most metals' empty p shells aren't projected on, so their neighbours' counts and shares take in part of that weight.", "These states are calculated without spin–orbit coupling, which would split Pt 5d."], "caution": "The crystal's structure or ground state is in some doubt; see the notes after the results.", "structure": {"cell": {"a": 2.968, "c": 5.935}, "sites": [["Ni", "1a", 0, 0, 0], ["Pt", "1b", 0, 0, 0.5], ["Al", "2h", 0.5, 0.5, 0.2302]], "relaxed_in": "r²SCAN", "starting_structure": "a calculated one from the Materials Project"}, "values": {"filled_shells": {"Ni 3d": {"electrons_per_atom": 9.0, "centre_eV": -2.36, "lower_mark_eV": -4.0, "upper_mark_eV": -1.0}, "Pt 5d": {"electrons_per_atom": 9.1, "centre_eV": -4.52, "lower_mark_eV": -6.9, "upper_mark_eV": -2.1}, "Al 3p": {"electrons_per_atom": 2.3, "centre_eV": -4.95, "lower_mark_eV": -8.9, "upper_mark_eV": -1.3}}, "states_at_the_fermi_level_per_eV_per_atom": 0.36, "mean_states_per_eV_per_atom_in_ranges_from_the_fermi_level": {"−1.5 to 0 eV": 0.43, "−0.3 to 0 eV": 0.41, "0 to 0.3 eV": 0.33, "0 to 1.5 eV": 0.24}, "shares_at_the_fermi_level_percent": {"Al 3p": 32, "Ni 3d": 29, "Pt 5d": 22, "the rest": 16}, "states_at_the_fermi_level_per_eV_per_atom_of_its_element": {"Ni 3d": 0.42, "Pt 5d": 0.32, "Al 3p": 0.23}}, "ground_state": {"method": "r²SCAN", "program": "our DFT code", "energy_above_hull_meV_per_atom": 64, "magnetic_order": "none"}, "notes_on_the_results": {"notes": ["Within 1.5 eV of the Fermi level the density of states, per eV and atom and averaged over about 0.1 eV, is highest (0.67) at −0.75 eV. It stays above half of that from −1.03 to +0.13 eV. Within 1.5 eV of the Fermi level it is lowest (0.17) at +1.30 eV.", "The remaining notes are on the crystal's structure and ground state.", "Another structure of this formula, one from Alexandria in space group Fm-3m, lies 25 meV per atom below the crystal."]}, "run_times": {"this_property": ["Our DFT code, r²SCAN single point with density of states (4 atoms, 864 k-points, 5,324-point k-mesh for the density of states): 25 s on 4 vCPUs (Intel Xeon)."]}}